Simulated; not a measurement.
{"formula": "Lu2Ru3Si5", "space_group": "P4/mnc", "property": "relaxed structure and formation energy", "method": {"name": "r²SCAN", "program": "dft", "known_error": "On alloys and other crystals with few anions or none in our tests, it missed measured formation enthalpies by 0.05 eV per atom and volumes by 1.5% on average. Its competing phases and elements may have used any of our builds. Put on one zero, their energies agreed within 0.13 meV per atom in nine of ten, but about one magnetic run in fifty ended in another state."}, "notes": ["The hull is built from a list of measured and predicted phases of these elements, in the same method. Most of those were relaxed by a learned potential and then loosely by DFT, which in a few left the potential's cell as it was.", "In our tests the cohesive energies of 22 transition metals missed by 0.4 eV per atom on average, and a compound carries its elements' errors in proportion.", "The states at the Fermi level are averaged over about 0.1 eV.", "A label such as Ru1 counts that element's sites, in the structure's order.", "The formation energy is relative to hcp Lu (ferromagnetic in r²SCAN, unlike the real metal; the moments lower that metal by about 25 meV per Lu atom), hcp Ru and diamond Si."], "caution": "Some of these results are doubtful; see the notes after them.", "values": {"formation_energy_eV_per_atom": -0.857, "energy_above_hull_meV_per_atom": 0, "cohesive_energy_eV_per_atom": 5.95, "band_gap_eV": 0.0, "states_at_fermi_level_per_eV_per_atom": 0.22, "unenhanced_sommerfeld_coefficient_mJ_per_K2_per_mol_of_atoms": 0.52, "density_g_per_cm3": 8.48, "volume_Å3_per_atom": 15.54, "magnetic_order": "none", "dimensions_of_bonding": 3, "is_polar": false, "nearest_neighbours_Å": {"Ru–Si": 2.38, "Lu–Si": 2.78}, "neighbours": {"Lu": "9 Si at 2.78 to 3.10 Å and 4 Ru (2 at 3.10 and 2 at 3.21 Å)", "Ru1": "6 Si (4 at 2.38 and 2 at 2.61 Å), 2 Ru at 2.76 Å and 4 Lu at 3.21 Å", "Ru2": "6 Si at 2.42 to 2.47 Å, 2 Ru at 2.86 Å and 2 Lu at 3.10 Å", "Si1": "4 Ru at 2.47 Å, 2 Si at 2.69 and 2.82 Å and 4 Lu at 2.95 Å", "Si2": "3 Ru (2 at 2.43 and 1 at 2.61 Å), 4 Si (2 at 2.53 and 2 at 2.76 Å) and 4 Lu at 3.10 Å", "Si3": "4 Ru (2 at 2.38, 1 at 2.42 and 1 at 2.46 Å), 2 Si at 2.53 Å and 3 Lu (1 at 2.78 and 2 at 2.94 Å)"}, "shortest_distances_of_other_pairs_Å": {"Lu–Lu": 3.71}, "lowest_mixture_of_other_formulas": [{"formula": "Lu2Ru3Si4", "space_group": "C2/c", "share_of_atoms": 0.675, "formation_energy_eV_per_atom": -0.907, "structure_is_by_analogy": true}, {"formula": "RuSi2", "space_group": "Cmce", "share_of_atoms": 0.225, "formation_energy_eV_per_atom": -0.566, "structure_is_from": "the Materials Project"}, {"formula": "LuSi", "space_group": "Cmcm", "share_of_atoms": 0.1, "formation_energy_eV_per_atom": -0.848, "structure_is_from": "the Materials Project"}], "energy_above_that_mixture_meV_per_atom": -32}, "measured": ["Measured at an unlisted temperature: a = 10.611 Å and c = 5.573 Å (Journal of Alloys and Compounds 296, 4, 2000; COD 1521570). The relaxed volume is 0.9% smaller. In the measured cell, the relaxed fractional coordinates put every atom within 0.20 Å of its measured place. One Ru atom's 6 nearest Si in the measured crystal lie at a mean of 2.59 Å, and in the relaxed one the same atoms lie at a mean of 2.45 Å. One Si atom's 2 nearest Lu in the measured crystal lie at a mean of 2.95 Å, and in the relaxed one the same atoms lie at a mean of 3.10 Å. Either the calculation or the measurement may be at fault, since published coordinates are often much less sure than the cell.", "Measured: volume 15.69 Å³/atom (diffraction)."], "structure": {"cell": {"a": 10.617, "c": 5.514}, "sites": [["Lu", "8h", 0.072, 0.2366, 0], ["Ru", "4d", 0, 0.5, 0.25], ["Ru", "8h", 0.3561, 0.6251, 0], ["Si", "4e", 0, 0, 0.2439], ["Si", "8g", 0.1739, 0.6739, 0.25], ["Si", "8h", 0.1805, 0.4745, 0]], "relaxed_in": "r²SCAN", "before_relaxation": {"source": "a measured one from the Crystallography Open Database", "space_group": "P4/mnc", "cell": {"a": 10.611, "c": 5.573}, "sites": [["Lu", "8h", 0.075, 0.236, 0], ["Ru", "4d", 0, 0.5, 0.25], ["Ru", "8h", 0.356, 0.629, 0], ["Si", "4e", 0, 0, 0.242], ["Si", "8g", 0.185, 0.685, 0.25], ["Si", "8h", 0.191, 0.459, 0]]}}, "notes_on_the_results": {"notes": ["DFT reaches this structure both by itself and after a learned potential has taken the relaxation's first steps. No distortion of lower symmetry was looked for, except any that an order of spins or orbitals brings, so the crystal may be unstable against one.", "Learned potentials relaxed some other structures of this formula and put them higher, and DFT didn't calculate them, so one may still be lower. The nearest is in space group Ibam, and is estimated to lie about 5 meV per atom higher.", "The relaxed crystal is itself among the listed phases, one from the Materials Project, and the Materials Project or the COD lists a sample in its space group.", "No lower state came from starting with parallel or opposed spins."]}, "run_times": {"relaxation_and_ground_state": ["The learned potential PET-MAD, first guess at the structure, which DFT may not use (40 atoms): 16 s on 4 vCPUs (AMD EPYC).", "r²SCAN single point, 2 runs (40 atoms, 16 k-points, spin-polarised): 75 s to 1.7 min each on 4 vCPUs (Intel Xeon).", "r²SCAN single point, 11 runs: from 15 s (40 atoms, 72 k-points, light settings) to 2.7 min (80 atoms, 36 k-points, spin-polarised, light settings) on 16 vCPUs, summing to 8.9 min.", "r²SCAN relaxation, 2 runs (40 atoms, 6 steps): 26 s (72 k-points) and 26 s (24 k-points) on 16 vCPUs.", "r²SCAN single point with band energies (40 atoms, 72 k-points, bands at 66 k-points): 34 s on 16 vCPUs (AMD EPYC).", "Together these used 3.0 vCPU-hours."]}}